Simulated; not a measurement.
{"formula": "KNaI2", "space_group": "R-3m", "property": "effective masses", "method": {"name": "r²SCAN+rVV10 without spin–orbit coupling or phonons, as the bare bands' conductivity masses, averaged over each edge's carriers at 300 K", "program": "The DFT code and BoltzTraP2 26.3.1", "known_error": "In our tests against HSE06 with spin–orbit coupling, r²SCAN's mean masses were 8% off for the electrons of 12 semiconductors and 13% off for the holes of nine, which were mostly too light."}, "notes": ["A carrier's mass is the harmonic mean over directions.", "The distance to the next band is the least at one k-point, among the states within 0.1 eV of the edge.", "Spin–orbit coupling on its heavy atoms can change the masses markedly.", "Spin–orbit coupling splits a degenerate valence top, and can make the holes' density-of-states mass lighter.", "The remaining notes are on the crystal's structure and ground state.", "The gap of a halide in r²SCAN+rVV10 is typically 25 to 35% too narrow, by our tests.", "With spin–orbit coupling a gap in r²SCAN+rVV10 is usually too narrow, so it needn't be nearer the real one than the gap without."], "structure": {"cell": {"a": 4.712, "c": 23.468}, "sites": [["K", "3a", 0, 0, 0], ["Na", "3b", 0, 0, 0.5], ["I", "6c", 0, 0, 0.2419]], "relaxed_in": "r²SCAN+rVV10", "starting_structure": "a calculated one from the Alexandria database"}, "values": {"electron_mass_mₑ": 0.31, "electron_masses_by_direction_mₑ": {"in the ab plane": 0.32, "along c": 0.31}, "electron_density_of_states_mass_mₑ": 0.31, "effective_density_of_conduction_states_at_300_K_per_cm3": 4.3e+18, "conduction_bottom_at": "Γ", "distance_to_the_next_conduction_band_eV": 1.25, "hole_mass_mₑ": 2.3, "hole_masses_by_direction_mₑ": {"in the ab plane": 2.3, "along c": 2.5}, "hole_density_of_states_mass_mₑ": 4.2, "effective_density_of_valence_states_at_300_K_per_cm3": 2.2e+20, "valence_top_at": "Γ", "distance_to_the_next_valence_band_eV": 0.0}, "ground_state": {"method": "r²SCAN+rVV10", "program": "dft", "energy_above_hull_meV_per_atom": 9, "magnetic_order": "none"}, "notes_on_the_results": {"notes": ["Two bands meet at the valence top, to within 5 meV."]}, "run_times": {"this_property": ["r²SCAN+rVV10 single point with band energies, 5 runs (4 atoms, 64 k-points): from 4 s (bands at 1 k-point) to 16 s (bands at 136 k-points) on 4 vCPUs (Intel Xeon), summing to 52 s.", "r²SCAN+rVV10 single point with band energies, 2 runs (4 atoms, 64 k-points, bands at 320 k-points): 8 s each on 16 vCPUs (Intel Xeon).", "BoltzTraP2, band interpolation and Boltzmann transport (4 atoms, 6 bands, 366 irreducible k-points): 21 s on 4 vCPUs (AMD EPYC).", "Together these used 9.1 vCPU-minutes."]}}